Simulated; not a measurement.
{"formula": "LaYRu", "space_group": "P2_1/c", "property": "relaxed structure and formation energy", "method": {"name": "r²SCAN", "program": "dft", "known_error": "On alloys and other crystals with few anions or none in our tests, it missed measured formation enthalpies by 0.05 eV per atom and volumes by 1.5% on average. Its competing phases and elements may have used any of our builds. Put on one zero, their energies agreed within 0.13 meV per atom in nine of ten, but about one magnetic run in fifty ended in another state."}, "notes": ["A learned potential took the relaxation's first steps, and DFT finished it. No distortion of lower symmetry was looked for, except any that an order of spins or orbitals brings, so the crystal may be unstable against one.", "The hull is built from a list of measured and predicted phases of these elements, in the same method. Most of those were relaxed by a learned potential and then loosely by DFT, which in a few left the potential's cell as it was.", "In our tests the cohesive energies of 22 transition metals missed by 0.4 eV per atom on average, and a compound carries its elements' errors in proportion.", "The states at the Fermi level are averaged over about 0.1 eV.", "The formation energy is relative to double hcp La, hcp Y (ferromagnetic in r²SCAN, unlike the real metal; the moments lower that metal by about 40 meV per Y atom) and hcp Ru.", "Our list of phases has no other structure of this formula, so none was compared."], "values": {"formation_energy_eV_per_atom": -0.265, "energy_above_hull_meV_per_atom": 58, "cohesive_energy_eV_per_atom": 5.05, "band_gap_eV": 0.0, "states_at_fermi_level_per_eV_per_atom": 0.49, "unenhanced_sommerfeld_coefficient_mJ_per_K2_per_mol_of_atoms": 1.16, "density_g_per_cm3": 6.21, "volume_Å3_per_atom": 29.3, "magnetic_order": "none", "dimensions_of_bonding": 3, "is_polar": false, "nearest_neighbours_Å": {"La–Ru": 2.64, "Y–Ru": 2.78}, "neighbours": {"La": "3 Ru (1 at 2.64, 1 at 2.72 and 1 at 3.05 Å, the nearest two 129° apart), 4 La (1 at 3.69, 1 at 3.99 and 2 at 4.06 Å) and 7 Y at 3.80 to 4.15 Å", "Y": "3 Ru (1 at 2.78, 1 at 2.81 and 1 at 2.85 Å), 1 Y at 3.65 Å and 4 La (1 at 3.80, 1 at 3.82 and 2 at 3.86 Å)", "Ru": "3 La (1 at 2.64, 1 at 2.72 and 1 at 3.05 Å) and 3 Y (1 at 2.78, 1 at 2.81 and 1 at 2.85 Å)"}, "lowest_mixture_of_other_formulas": [{"formula": "La2Ru", "space_group": "Pnma", "share_of_atoms": 0.5, "formation_energy_eV_per_atom": -0.319, "structure_is_from": "OQMD"}, {"formula": "Y7Ru3", "space_group": "Pnma", "share_of_atoms": 0.333, "formation_energy_eV_per_atom": -0.326, "structure_is_by_analogy": true}, {"formula": "Y3Ru2", "space_group": "I4/mmm", "share_of_atoms": 0.167, "formation_energy_eV_per_atom": -0.331, "structure_is_by_analogy": true}], "energy_above_that_mixture_meV_per_atom": 58}, "structure": {"cell": {"a": 6.66, "b": 6.909, "c": 9.987, "beta": 130.08}, "sites": [["La", "4e", 0.1552, 0.0633, 0.3884], ["Y", "4e", 0.3673, 0.5664, 0.6067], ["Ru", "4e", 0.3139, 0.7492, 0.3293]], "relaxed_in": "r²SCAN", "before_relaxation": {"source": "a calculated one from the Alexandria database", "space_group": "P2_1/c", "cell": {"a": 6.651, "b": 6.948, "c": 10.045, "beta": 130.01}, "sites": [["La", "4e", 0.1555, 0.0706, 0.3886], ["Y", "4e", 0.3682, 0.5701, 0.6091], ["Ru", "4e", 0.324, 0.747, 0.3361]]}}, "notes_on_the_results": {"notes": ["No lower state came from starting with parallel spins."]}, "run_times": {"relaxation_and_ground_state": ["The learned potential PET-MAD, first guess at the structure, which DFT may not use (12 atoms): 14 s on 4 vCPUs (Intel Xeon).", "r²SCAN single point, 2 runs (12 atoms): 13 s (96 k-points, light settings) and 33 s (36 k-points, spin-polarised) on 4 vCPUs (AMD EPYC).", "r²SCAN single point, 3 runs (12 atoms): from 9 s (96 k-points, spin-polarised, light settings) to 11 s (256 k-points) on 16 vCPUs (AMD EPYC), summing to 29 s.", "r²SCAN relaxation (12 atoms, 120 k-points, 7 steps): 32 s on 16 vCPUs (Intel Xeon).", "r²SCAN single point with band energies (12 atoms, 128 k-points, bands at 208 k-points): 35 s on 16 vCPUs (Intel Xeon).", "Together these used 30 vCPU-minutes."]}}